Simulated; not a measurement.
{"formula": "CaAgZnIn", "space_group": "F-43m", "property": "Bader charges", "method": {"name": "r²SCAN, with Bader's analysis of the density", "program": "our DFT code", "known_error": "In our tests on over 100 crystals, our DFT code's and VASP's mean charges of an element differed by 0.01 e in the median, and by about 0.3 e at most, in perchlorates, where our DFT code's match a calculation with all the electrons."}, "notes": ["A Bader charge is not an oxidation state: in a salt it's usually smaller, and in an alloy it also counts how the atoms share the space.", "Our own script averages the atoms' charges, and gives any maximum of the density on a bond between two like atoms of a non-metal or metalloid to those atoms.", "Electrons between the atoms, as in an electride, count as an atom's unless the density has a maximum there."], "values": {"mean_charges_e": {"Ca": 1.32, "Ag": -0.67, "Zn": -0.41, "In": -0.24}, "mean_basin_volumes_Å3": {"Ca": 13.4, "Ag": 24.0, "Zn": 21.1, "In": 25.0}}, "structure": {"cell": {"a": 6.936}, "sites": [["Ca", "4a", 0, 0, 0], ["Ag", "4c", 0.25, 0.25, 0.25], ["Zn", "4d", 0.75, 0.75, 0.75], ["In", "4b", 0.5, 0.5, 0.5]], "relaxed_in": "r²SCAN", "starting_structure": "a calculated one from the Alexandria database"}, "ground_state": {"method": "r²SCAN", "program": "our DFT code", "energy_above_hull_meV_per_atom": 85, "magnetic_order": "none"}, "run_times": {"this_property": ["Our DFT code, r²SCAN single point with Bader charges (4 atoms, 14×14×14 k-mesh): 14 s on 4 vCPUs (AMD EPYC)."]}}